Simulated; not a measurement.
{"formula": "TiMnRh2", "space_group": "P4/mmm", "property": "magnetic ground state among collinear orders", "method": {"name": "r²SCAN", "program": "dft", "known_error": "On metals of V to Ni other than oxides and halides in our tests, it told rightly whether a magnet has a net moment or is an antiferromagnet in 82 of 96, made strong magnets' net moments 14% too large on average, and gave moments to 13 of 22 that have no magnetic order. Its competing phases and elements may have used any of our builds. Put on one zero, their energies agreed within 0.13 meV per atom in nine of ten, but about one magnetic run in fifty ended in another state."}, "notes": ["The moments are spins alone, and a site's is that within a sphere whose radius is about 0.4 of its atom's shortest bond.", "Plain r²SCAN's moments in the antiferromagnetic metals that we tested were about right where the measured ones are large, but 1 to 2 μB too high where those are about 2 μB or less. Plain r²SCAN also gives moments, small or large, to many metals that have no magnetic order."], "caution": "Some of these results are doubtful; see the notes after them.", "values": {"magnetic_order": "antiferromagnetic", "kind_of_order_is_decided_in_this_method": false, "net_moment_μB_per_formula_unit": 0.0, "site_moments_μB": {"Mn": [4.07, -4.07], "Rh": [0.45, -0.45]}, "list_of_orders": [{"order": "the ground state's order (spins opposed in none of the Mn–Mn pairs at 3.09 Å and all at 6.04 Å)", "energy_meV_per_magnetic_atom": -3.2}, {"order": "spins opposed in none of the Mn–Mn pairs at 3.09 Å and half at 6.04 Å", "energy_meV_per_magnetic_atom": -2.2}, {"order": "parallel spins", "energy_meV_per_magnetic_atom": 0}, {"order": "spins opposed in 1/4 of the Mn–Mn pairs at 3.09 Å and all at 6.04 Å", "energy_meV_per_magnetic_atom": 66}, {"order": "spins opposed in all of the Mn–Mn pairs at 3.09 Å and all at 6.04 Å", "energy_meV_per_magnetic_atom": 71}]}, "structure": {"cell": {"a": 3.097, "c": 6.037}, "sites": [["Ti", "1a", 0, 0, 0], ["Mn", "1b", 0, 0, 0.5], ["Rh", "2h", 0.5, 0.5, 0.2416]], "relaxed_in": "r²SCAN", "starting_structure": "a calculated one from the Open Quantum Materials Database"}, "ground_state": {"method": "r²SCAN", "program": "dft", "energy_above_hull_meV_per_atom": 7}, "notes_on_the_results": {"notes": ["By their coarse meshes of k-points, the list's energies can be several meV off.", "The crystal lies 7 meV per atom above another structure of this formula, one from the Materials Project in space group Fm-3m.", "The magnetic order is undecided, since the lowest states are too close to rank with confidence. One of them has a net moment of 5.0 μB per formula unit, and the values are for another. Spins are parallel out to 4.38 Å, and opposed in all of the Mn–Mn pairs at 6.04 Å and in none at 6.19 Å. The spins form alternating (001) layers, 6.0 Å apart.", "This is the lowest state found from ten collinear starts. The list's distances and energies, per Mn, are from rougher runs with fewer k-points, on the structure relaxed from parallel spins. With the two compared states relaxed and with the full k-points, this state lies 3.3 meV per Mn below parallel spins. The list leaves out further states, from +79 up."]}}